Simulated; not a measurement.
{"formula": "ZnAl2O4", "space_group": "Fd-3m", "property": "an insulator's quasiparticle gap, as photoemission measures it", "method": {"name": "a repeat of G₀W₀, starting from the crystal as relaxed in r²SCAN", "program": "VASP 6.6.1", "settings": {"start": "r²SCAN"}, "as_run": ["G₀W₀ was repeated only on a coarser k-mesh and with the smaller bases, with no estimate of the repeat's own error. The corrections for finer meshes and for the largest basis are our DFT code's in both results, and are unchecked."], "by_quantity": ["band gap, least direct gap: G₀W₀ from r²SCAN"], "the_first_calculation_in_general": "One step of many-body perturbation theory corrects a starting functional's band edges for screened exchange and correlation. Excitons, phonons and spin–orbit coupling, which usually lower absorption edges, are left out. Started from r²SCAN it averaged 0.1 eV above 24 simple solids' measured gaps, and started from HSE06 0.3, scattering by 0.2. From r²SCAN, shallow filled d levels left gaps too narrow, by 1.4 eV in CuCl and 0.5 in ZnO, probably partly because our basis is incomplete. Our DFT code calculates the quasiparticle levels. Our own scripts extrapolate them in plane waves and k-points, interpolate the corrections onto the crystal's denser bands, and for heavy atoms may estimate spin–orbit coupling from its effect in r²SCAN."}, "caution": "Some of these results are doubtful; see the notes after them.", "values": {"band_gap_by_G₀W₀_from_r²SCAN_in_eV": 7.24, "least_direct_gap_by_G₀W₀_from_r²SCAN_in_eV": 7.25, "excess_of_the_least_direct_gap_over_the_band_gap_by_G₀W₀_from_r²SCAN_in_eV": 0.02}, "structure": {"origin_choice": 2, "cell": {"a": 8.079}, "sites": [["Zn", "8a", 0.125, 0.125, 0.125], ["Al", "16d", 0.5, 0.5, 0.5], ["O", "32e", 0.2641, 0.2641, 0.2641]], "relaxed_in": "r²SCAN", "starting_structure": "a measured one from the Crystallography Open Database"}, "notes_on_the_results": {"notes": ["VASP repeated G₀W₀ from r²SCAN on the ground state's structure, with its own PAW files, on 16 k-points. A band edge lies off that mesh, so the two codes are taken to differ there as they do on it. VASP also repeated the runs that extrapolate the basis, up to a cutoff of 165 eV in the screening, on a coarse mesh. The corrections for finer meshes and higher cutoffs are our DFT code's.", "Band gap by G₀W₀: 7.24 eV with VASP's runs in place of those of our DFT code, against 7.21 from our DFT code alone. The least direct gap is 7.25 eV, against 7.23.", "G₀W₀ was repeated only on a coarser k-mesh and with the smaller bases, with no estimate of the repeat's own error. The corrections for finer meshes and for the largest basis are our DFT code's in both results, and are unchecked."]}, "run_times": {"this_calculation": ["VASP, G₀W₀@r²SCAN quasiparticle energies with their ground state, 4 runs (14 atoms): from 92 s (4 k-points, 368 bands, 105 eV screening cutoff) to 3.2 min (16 k-points, 352 bands, 100 eV screening cutoff) on 16 vCPUs, summing to 8.6 min."]}}